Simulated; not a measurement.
{"material": "amorphous Zr₁O₁.₂₂N₀.₅₂ on Si", "family": "amorphous insulators on silicon, germanium and other cubic channels", "design": {"channel": "Si", "host": "Zr", "guest": null, "share": 0.2, "nitrogen": 0.3}, "what": "one periodic stack of amorphous Zr₁O₁.₂₂N₀.₅₂ and Si(001), with two interfaces", "formula": "Zr42N26O61Si88", "method": "A stack is periodic, with two abrupt interfaces on Si(001), and has no native oxide, interlayer, hydrogen or fixed charge. The insulator has just enough extra anions to take the electrons of the faces' cut bonds. The insulator was melted and quenched between the faces by the learned potential PET-MAD, with every mass set to 25 u, under restraints that keep the channel whole, its back bonds free of anions, the anions apart and the film unpolarised. Then r²SCAN relaxed it for up to about eight steps at one k-point, with the channel's inner planes held, and lined up the two sides by the potentials at their atoms. The insulator's edges are medians over 6 cells of the glass alone, which PET-MAD quenched and r²SCAN relaxed. They are from PBE0 with 1/ε∞ of exact exchange, in one snapshot of PET-MAD's zero-point and 300 K vibrations. The channel's edges are HSE06's at r²SCAN's lattice, with the valence edge raised as spin–orbit coupling raises r²SCAN's. The code is our DFT code, but for the channel's lattice and spin–orbit shift and the glass's ε∞, which are VASP's.", "check_against_measurements": {"summary": "This method failed its check, against internal photoemission from one group on 12 channels and photoemission from seven groups on silicon. Between channels, a change in the insulator's conduction edge over the channel's valence edge was 0.68 eV off (root mean square), where 0.5 was allowed and predicting no change gives 0.70. A change of insulator was 0.69 eV off for electrons, against 0.64, and 0.87 for holes, against 0.92. Without silica, both were about twice as far off as predicting no change. Against internal photoemission, the conduction edges of insulators other than silica lay 0.5 eV too low on silicon, on average, and 0.5 eV too high on germanium. Barriers for holes were 0.7 eV too high on average, and Al₂O₃'s and HfO₂'s on silicon 0.9 to 2.3 eV too high. Nine of the alloy channels weren't compared, SiGe among them. The channel's gap, which the barrier for electrons subtracts, is unchecked, as are the density, the permittivity and the bonds.", "properties": {}}, "caveats": ["The potential feels no long-range field, and it sets where the ions near the interface end up, and so the interface's dipole. Melting eight pairs again in r²SCAN moved their mean barriers by up to 0.7 eV, and the standard errors leave that out.", "A stack has a gap if r²SCAN gives it over 0.3 eV at its one k-point. The others are averaged in, and the mean is unsound if they are the majority.", "By our own rule, a cell is partly crystallised if its cations' strongest Bragg peak is over half a perfect crystal's. Glassy ones have 0.15 to 0.4 of it, and some lie between.", "The hybrid's gaps of these glasses can miss those of real films by about 2 eV either way. Silica's is 9.9 eV against a measured 8.9 (Afanas'ev and Stesmans, 2000)."], "why_null": "On silicon, melts by this potential put the conduction edges of Al₂O₃, AlN and ZrO₂ 0.9 to 1.7 eV below those from internal photoemission, so such melts' barriers are left null where the cations are mostly Al or mostly Zr.", "against_photoemission": "This very pair wasn't compared. In the check's ZrO₂ on Si, the insulator's conduction edge over the channel's valence edge is 0.57 eV below the median of 3 series of measurements (whose values span 1.0 eV), and the barrier for holes is 0.30 eV above the median of 3 series of measurements (whose values span 0.6 eV). Nitrogen moves the valence edge, and this design may miss by another amount.", "this_stack": {"electron_barrier_ev": null, "hole_barrier_ev": null, "r2scan_gap_at_one_k_point_ev": 1.168}, "mean_of_all_stacks": {"electron_barrier_ev": null, "hole_barrier_ev": null, "percent_with_a_gap": 90.0}, "partly_crystallised": false, "strongest_bragg_peak_of_the_cations": 0.403, "mean_atom_of_the_channel_faces": {"bonds_to_insulator_anions": 2.0, "bonds_to_insulator_cations": 0.062, "bonds_along_the_face": 0.0, "share_with_under_four_bonds": 0.0}, "largest_force_left_ev_angstrom": 0.079, "quench_ps": 13.8, "structure_from_learned_potential": {"lattice_angstrom": [[10.88, 0.0, 0.0], [0.0, 10.88, 0.0], [0.0, 0.0, 29.658]], "sites_fractional": [["Si", 0.9761, 0.0027, 0.4539], ["Si", 0.2887, 0.2551, 0.4615], ["Si", 0.9791, 0.4747, 0.4565], ["Si", 0.2785, 0.7635, 0.4526], ["Si", 0.4905, 0.9857, 0.4625], ["Si", 0.7752, 0.2706, 0.461], ["Si", 0.4764, 0.4854, 0.4685], ["Si", 0.7794, 0.7877, 0.4622], ["Si", 0.1321, 0.3681, 0.4157], ["Si", 0.3877, 0.1222, 0.4124], ["Si", 0.1244, 0.8794, 0.4142], ["Si", 0.3858, 0.6179, 0.4119], ["Si", 0.6271, 0.3847, 0.4197], ["Si", 0.8609, 0.1287, 0.4083], ["Si", 0.6302, 0.8784, 0.4147], ["Si", 0.873, 0.6289, 0.4163], ["Si", 0.0023, 0.2494, 0.3675], ["Si", 0.2518, 0.002, 0.3676], ["Si", 0.0009, 0.75, 0.3684], ["Si", 0.2508, 0.4983, 0.3678], ["Si", 0.5088, 0.2565, 0.3691], ["Si", 0.7442, 0.9989, 0.3648], ["Si", 0.5057, 0.7505, 0.3676], ["Si", 0.7473, 0.5042, 0.3693], ["Si", 0.125, 0.125, 0.321], ["Si", 0.375, 0.375, 0.321], ["Si", 0.125, 0.625, 0.321], ["Si", 0.375, 0.875, 0.321], ["Si", 0.625, 0.125, 0.321], ["Si", 0.875, 0.375, 0.321], ["Si", 0.625, 0.625, 0.321], ["Si", 0.875, 0.875, 0.321], ["Si", 0.0, 0.0, 0.2751], ["Si", 0.25, 0.25, 0.2751], ["Si", 0.0, 0.5, 0.2751], ["Si", 0.25, 0.75, 0.2751], ["Si", 0.5, 0.0, 0.2751], ["Si", 0.75, 0.25, 0.2751], ["Si", 0.5, 0.5, 0.2751], ["Si", 0.75, 0.75, 0.2751], ["Si", 0.125, 0.375, 0.2293], ["Si", 0.375, 0.125, 0.2293], ["Si", 0.125, 0.875, 0.2293], ["Si", 0.375, 0.625, 0.2293], ["Si", 0.625, 0.375, 0.2293], ["Si", 0.875, 0.125, 0.2293], ["Si", 0.625, 0.875, 0.2293], ["Si", 0.875, 0.625, 0.2293], ["Si", 0.0, 0.25, 0.1834], ["Si", 0.25, 0.0, 0.1834], ["Si", 0.0, 0.75, 0.1834], ["Si", 0.25, 0.5, 0.1834], ["Si", 0.5, 0.25, 0.1834], ["Si", 0.75, 0.0, 0.1834], ["Si", 0.5, 0.75, 0.1834], ["Si", 0.75, 0.5, 0.1834], ["Si", 0.125, 0.125, 0.1376], ["Si", 0.375, 0.375, 0.1376], ["Si", 0.125, 0.625, 0.1376], ["Si", 0.375, 0.875, 0.1376], ["Si", 0.625, 0.125, 0.1376], ["Si", 0.875, 0.375, 0.1376], ["Si", 0.625, 0.625, 0.1376], ["Si", 0.875, 0.875, 0.1376], ["Si", 0.993, 0.0067, 0.0915], ["Si", 0.2539, 0.2444, 0.0934], ["Si", 0.9944, 0.5061, 0.0896], ["Si", 0.2464, 0.7536, 0.0896], ["Si", 0.4982, 0.001, 0.0898], ["Si", 0.7465, 0.2544, 0.09], ["Si", 0.4951, 0.5054, 0.0902], ["Si", 0.7549, 0.7463, 0.0913], ["Si", 0.1356, 0.3799, 0.0516], ["Si", 0.363, 0.1171, 0.043], ["Si", 0.113, 0.8801, 0.0457], ["Si", 0.3754, 0.6371, 0.0411], ["Si", 0.6179, 0.377, 0.0442], ["Si", 0.8731, 0.1346, 0.0427], ["Si", 0.6381, 0.8805, 0.0472], ["Si", 0.8625, 0.6212, 0.0385], ["Si", 0.0199, 0.2624, 0.003], ["Si", 0.1988, 0.0288, 0.9962], ["Si", 0.9745, 0.7735, 0.9981], ["Si", 0.2806, 0.4672, 0.0022], ["Si", 0.4817, 0.2535, 0.0009], ["Si", 0.7774, 0.9769, 0.9955], ["Si", 0.5282, 0.7538, 0.0003], ["Si", 0.6997, 0.5224, 0.9906], ["N", 0.6292, 0.5796, 0.6705], ["O", 0.9724, 0.228, 0.8895], ["O", 0.9765, 0.8903, 0.7461], ["Zr", 0.6412, 0.1899, 0.6901], ["Zr", 0.3615, 0.2967, 0.7167], ["Zr", 0.8992, 0.2513, 0.7332], ["Zr", 0.5689, 0.3223, 0.8998], ["O", 0.2515, 0.6913, 0.5012], ["N", 0.9735, 0.9569, 0.6293], ["O", 0.1856, 0.3761, 0.5671], ["Zr", 0.87, 0.4533, 0.8942], ["Zr", 0.5459, 0.02, 0.9158], ["N", 0.6839, 0.7935, 0.6131], ["Zr", 0.0817, 0.4663, 0.8106], ["N", 0.1736, 0.6389, 0.5914], ["O", 0.7432, 0.3224, 0.8688], ["O", 0.3402, 0.6836, 0.915], ["Zr", 0.1941, 0.477, 0.6362], ["Zr", 0.9792, 0.5615, 0.7094], ["N", 0.6707, 0.7789, 0.7715], ["N", 0.1147, 0.7669, 0.8669], ["O", 0.6364, 0.5174, 0.8009], ["N", 0.9025, 0.6972, 0.6688], ["N", 0.5665, 0.154, 0.8612], ["N", 0.4014, 0.9736, 0.874], ["Zr", 0.0508, 0.1285, 0.8327], ["O", 0.4673, 0.6216, 0.7416], ["O", 0.8945, 0.4817, 0.8245], ["O", 0.481, 0.7008, 0.8364], ["O", 0.3879, 0.3693, 0.9887], ["O", 0.8943, 0.8842, 0.4786], ["O", 0.8226, 0.6345, 0.8852], ["Zr", 0.0455, 0.7683, 0.636], ["O", 0.5667, 0.0039, 0.609], ["Zr", 0.3801, 0.1478, 0.8368], ["Zr", 0.6317, 0.1489, 0.5611], ["N", 0.0997, 0.1446, 0.9737], ["O", 0.7372, 0.4631, 0.6004], ["O", 0.9335, 0.7223, 0.5795], ["O", 0.008, 0.3958, 0.7493], ["N", 0.9025, 0.15, 0.7933], ["N", 0.0068, 0.0996, 0.4972], ["Zr", 0.3042, 0.9495, 0.5388], ["Zr", 0.0816, 0.8153, 0.7938], ["O", 0.0323, 0.7041, 0.9515], ["Zr", 0.7831, 0.6353, 0.8066], ["N", 0.9848, 0.2153, 0.6732], ["O", 0.3195, 0.0554, 0.5942], ["O", 0.2241, 0.1467, 0.8834], ["Zr", 0.5548, 0.871, 0.8186], ["Zr", 0.5622, 0.4485, 0.6241], ["Zr", 0.5872, 0.7441, 0.7036], ["O", 0.2123, 0.4682, 0.9524], ["N", 0.2622, 0.4549, 0.7017], ["O", 0.2604, 0.1812, 0.5106], ["O", 0.2974, 0.1848, 0.7673], ["O", 0.0054, 0.463, 0.6485], ["N", 0.7247, 0.179, 0.6264], ["N", 0.9969, 0.9848, 0.8841], ["O", 0.8092, 0.567, 0.7439], ["Zr", 0.3641, 0.6329, 0.5577], ["Zr", 0.4545, 0.5068, 0.821], ["O", 0.7772, 0.3616, 0.692], ["O", 0.2429, 0.8053, 0.7551], ["Zr", 0.2812, 0.6181, 0.7369], ["N", 0.5232, 0.1945, 0.9501], ["O", 0.6977, 0.0056, 0.805], ["O", 0.6289, 0.8556, 0.8822], ["Zr", 0.1349, 0.3151, 0.909], ["O", 0.2598, 0.2639, 0.6437], ["Zr", 0.6349, 0.4635, 0.7325], ["Zr", 0.7858, 0.6444, 0.6196], ["Zr", 0.7227, 0.1885, 0.818], ["Zr", 0.9366, 0.0857, 0.9343], ["O", 0.535, 0.5127, 0.8868], ["O", 0.4092, 0.3362, 0.8566], ["O", 0.7355, 0.4396, 0.9457], ["N", 0.9043, 0.3485, 0.4755], ["O", 0.0929, 0.1368, 0.5782], ["O", 0.7083, 0.8872, 0.694], ["Zr", 0.8679, 0.3211, 0.6291], ["Zr", 0.6127, 0.8598, 0.5558], ["O", 0.4976, 0.8495, 0.9577], ["Zr", 0.4189, 0.9925, 0.6514], ["O", 0.0678, 0.6288, 0.7679], ["O", 0.9127, 0.2936, 0.5665], ["O", 0.788, 0.0863, 0.7104], ["N", 0.8912, 0.8865, 0.9695], ["Zr", 0.0797, 0.6857, 0.5374], ["N", 0.4882, 0.5584, 0.5187], ["N", 0.5179, 0.0184, 0.5185], ["O", 0.4166, 0.8139, 0.566], ["O", 0.7046, 0.7623, 0.5087], ["O", 0.2707, 0.538, 0.8016], ["O", 0.7065, 0.2157, 0.5059], ["O", 0.2308, 0.0073, 0.6839], ["O", 0.1434, 0.6569, 0.6824], ["Zr", 0.1695, 0.6283, 0.9138], ["O", 0.0386, 0.5311, 0.503], ["O", 0.9825, 0.349, 0.9588], ["O", 0.3801, 0.3673, 0.4766], ["N", 0.0719, 0.4831, 0.8831], ["O", 0.1355, 0.2988, 0.8299], ["O", 0.2303, 0.9451, 0.9521], ["O", 0.3896, 0.5141, 0.6121], ["Zr", 0.979, 0.99, 0.5539], ["O", 0.6912, 0.2726, 0.7592], ["Zr", 0.103, 0.1024, 0.6455], ["Zr", 0.522, 0.6972, 0.9064], ["Zr", 0.7989, 0.929, 0.7543], ["O", 0.5322, 0.3528, 0.6817], ["O", 0.4969, 0.2791, 0.5812], ["Zr", 0.2875, 0.9921, 0.7516], ["Zr", 0.7751, 0.9735, 0.6364], ["O", 0.4366, 0.8333, 0.6837], ["O", 0.7722, 0.9906, 0.563], ["O", 0.7427, 0.0515, 0.9468], ["O", 0.8939, 0.7926, 0.8222], ["O", 0.4681, 0.3844, 0.7639], ["N", 0.4677, 0.1186, 0.6963], ["O", 0.4426, 0.9954, 0.7866], ["Zr", 0.3111, 0.2465, 0.5781], ["Zr", 0.9358, 0.7997, 0.8913], ["N", 0.1725, 0.9887, 0.81], ["Zr", 0.2203, 0.94, 0.885], ["Zr", 0.043, 0.2739, 0.5241], ["N", 0.6053, 0.6386, 0.9721], ["N", 0.1307, 0.8807, 0.5439], ["O", 0.3657, 0.8841, 0.4717]]}, "structure_after_r2scan": {"lattice_angstrom": [[10.88, 0.0, 0.0], [0.0, 10.88, 0.0], [0.0, 0.0, 29.658]], "sites_fractional": [["Si", 0.9782, 0.999, 0.4544], ["Si", 0.282, 0.2657, 0.4597], ["Si", 0.9823, 0.4674, 0.4576], ["Si", 0.2779, 0.7608, 0.452], ["Si", 0.4895, 0.9829, 0.464], ["Si", 0.7741, 0.2649, 0.4632], ["Si", 0.4816, 0.4859, 0.4646], ["Si", 0.7804, 0.7844, 0.4608], ["Si", 0.1296, 0.3691, 0.4131], ["Si", 0.3859, 0.1237, 0.4147], ["Si", 0.1248, 0.8773, 0.4143], ["Si", 0.3866, 0.6187, 0.4106], ["Si", 0.6316, 0.3808, 0.4195], ["Si", 0.8631, 0.1272, 0.4097], ["Si", 0.6302, 0.8783, 0.4148], ["Si", 0.8762, 0.6252, 0.4173], ["Si", 0.0003, 0.2482, 0.3667], ["Si", 0.2532, 0.0018, 0.3681], ["Si", 0.0007, 0.7488, 0.3684], ["Si", 0.2502, 0.4992, 0.3667], ["Si", 0.5082, 0.2549, 0.3693], ["Si", 0.7456, 1.0, 0.365], ["Si", 0.5061, 0.7522, 0.3669], ["Si", 0.7492, 0.5028, 0.3691], ["Si", 0.125, 0.125, 0.321], ["Si", 0.375, 0.375, 0.321], ["Si", 0.125, 0.625, 0.321], ["Si", 0.375, 0.875, 0.321], ["Si", 0.625, 0.125, 0.321], ["Si", 0.875, 0.375, 0.321], ["Si", 0.625, 0.625, 0.321], ["Si", 0.875, 0.875, 0.321], ["Si", 0.0, 0.0, 0.2751], ["Si", 0.25, 0.25, 0.2751], ["Si", 0.0, 0.5, 0.2751], ["Si", 0.25, 0.75, 0.2751], ["Si", 0.5, 0.0, 0.2751], ["Si", 0.75, 0.25, 0.2751], ["Si", 0.5, 0.5, 0.2751], ["Si", 0.75, 0.75, 0.2751], ["Si", 0.125, 0.375, 0.2293], ["Si", 0.375, 0.125, 0.2293], ["Si", 0.125, 0.875, 0.2293], ["Si", 0.375, 0.625, 0.2293], ["Si", 0.625, 0.375, 0.2293], ["Si", 0.875, 0.125, 0.2293], ["Si", 0.625, 0.875, 0.2293], ["Si", 0.875, 0.625, 0.2293], ["Si", 0.0, 0.25, 0.1834], ["Si", 0.25, 0.0, 0.1834], ["Si", 0.0, 0.75, 0.1834], ["Si", 0.25, 0.5, 0.1834], ["Si", 0.5, 0.25, 0.1834], ["Si", 0.75, 0.0, 0.1834], ["Si", 0.5, 0.75, 0.1834], ["Si", 0.75, 0.5, 0.1834], ["Si", 0.125, 0.125, 0.1376], ["Si", 0.375, 0.375, 0.1376], ["Si", 0.125, 0.625, 0.1376], ["Si", 0.375, 0.875, 0.1376], ["Si", 0.625, 0.125, 0.1376], ["Si", 0.875, 0.375, 0.1376], ["Si", 0.625, 0.625, 0.1376], ["Si", 0.875, 0.875, 0.1376], ["Si", 0.9948, 0.0043, 0.0913], ["Si", 0.2532, 0.2443, 0.0936], ["Si", 0.9952, 0.5047, 0.0898], ["Si", 0.2472, 0.7521, 0.0899], ["Si", 0.498, 0.0001, 0.0905], ["Si", 0.7484, 0.2526, 0.0905], ["Si", 0.4961, 0.5028, 0.0903], ["Si", 0.7555, 0.7453, 0.0916], ["Si", 0.1331, 0.3767, 0.0509], ["Si", 0.3616, 0.1139, 0.0437], ["Si", 0.1153, 0.877, 0.0453], ["Si", 0.3737, 0.6332, 0.0414], ["Si", 0.6201, 0.3735, 0.0449], ["Si", 0.8729, 0.1312, 0.0425], ["Si", 0.6364, 0.8783, 0.048], ["Si", 0.8615, 0.6176, 0.0388], ["Si", 0.0188, 0.2579, 0.0019], ["Si", 0.201, 0.0263, 0.996], ["Si", 0.9758, 0.7675, 0.999], ["Si", 0.2829, 0.46, 0.0025], ["Si", 0.4839, 0.2479, 0.0029], ["Si", 0.7773, 0.9717, 0.9965], ["Si", 0.5278, 0.7482, 0.0019], ["Si", 0.6981, 0.518, 0.9913], ["N", 0.6289, 0.5607, 0.673], ["O", 0.9792, 0.2096, 0.8907], ["O", 0.9803, 0.8746, 0.7467], ["Zr", 0.6415, 0.1683, 0.6937], ["Zr", 0.3599, 0.274, 0.718], ["Zr", 0.8987, 0.2312, 0.7361], ["Zr", 0.5659, 0.3092, 0.9013], ["O", 0.2567, 0.6979, 0.5034], ["N", 0.9709, 0.9388, 0.6302], ["O", 0.1787, 0.3619, 0.5762], ["Zr", 0.873, 0.4307, 0.8975], ["Zr", 0.5487, 0.0089, 0.919], ["N", 0.6931, 0.7759, 0.6125], ["Zr", 0.0814, 0.4463, 0.8123], ["N", 0.1794, 0.6273, 0.5929], ["O", 0.7437, 0.3036, 0.873], ["O", 0.3249, 0.7042, 0.9128], ["Zr", 0.1892, 0.4664, 0.637], ["Zr", 0.977, 0.5416, 0.7116], ["N", 0.6692, 0.7574, 0.7742], ["N", 0.1061, 0.7442, 0.866], ["O", 0.6349, 0.497, 0.8043], ["N", 0.9005, 0.6803, 0.6721], ["N", 0.568, 0.138, 0.8635], ["N", 0.4103, 0.9535, 0.8741], ["Zr", 0.0604, 0.1045, 0.8341], ["O", 0.4659, 0.5992, 0.7448], ["O", 0.8941, 0.4571, 0.8269], ["O", 0.4802, 0.6859, 0.8381], ["O", 0.3942, 0.366, 0.9902], ["O", 0.8924, 0.8824, 0.4769], ["O", 0.8263, 0.6151, 0.8849], ["Zr", 0.0419, 0.7511, 0.6382], ["O", 0.5693, 0.9812, 0.611], ["Zr", 0.3806, 0.1266, 0.8366], ["Zr", 0.6287, 0.1328, 0.5623], ["N", 0.103, 0.1422, 0.9734], ["O", 0.7352, 0.4393, 0.6033], ["O", 0.9359, 0.6901, 0.5829], ["O", 0.0079, 0.3764, 0.7506], ["N", 0.9085, 0.1302, 0.796], ["N", 0.0092, 0.0935, 0.4985], ["Zr", 0.3045, 0.9056, 0.5409], ["Zr", 0.0831, 0.7958, 0.794], ["O", 0.0315, 0.6953, 0.9526], ["Zr", 0.7826, 0.612, 0.8102], ["N", 0.9817, 0.194, 0.6754], ["O", 0.321, 0.0249, 0.5921], ["O", 0.231, 0.1251, 0.8829], ["Zr", 0.5587, 0.8557, 0.8219], ["Zr", 0.5599, 0.4247, 0.6273], ["Zr", 0.5856, 0.7249, 0.7086], ["O", 0.2204, 0.4584, 0.9516], ["N", 0.2646, 0.4346, 0.7016], ["O", 0.2415, 0.2105, 0.5097], ["O", 0.2955, 0.1596, 0.7677], ["O", 0.0003, 0.4447, 0.6501], ["N", 0.7195, 0.1597, 0.6296], ["N", 0.0004, 0.966, 0.8847], ["O", 0.808, 0.544, 0.7469], ["Zr", 0.3699, 0.6082, 0.5573], ["Zr", 0.4517, 0.4901, 0.8226], ["O", 0.7747, 0.3369, 0.6948], ["O", 0.2448, 0.7822, 0.7559], ["Zr", 0.2788, 0.5955, 0.7384], ["N", 0.523, 0.1843, 0.9522], ["O", 0.7026, 0.9854, 0.8081], ["O", 0.6315, 0.8356, 0.8852], ["Zr", 0.1419, 0.2962, 0.9079], ["O", 0.2621, 0.2269, 0.6478], ["Zr", 0.6339, 0.4422, 0.7357], ["Zr", 0.7845, 0.6219, 0.6233], ["Zr", 0.7292, 0.1682, 0.8223], ["Zr", 0.9418, 0.0665, 0.9352], ["O", 0.5181, 0.5003, 0.8905], ["O", 0.4094, 0.3169, 0.8571], ["O", 0.7341, 0.4346, 0.9467], ["N", 0.9028, 0.3452, 0.4787], ["O", 0.1063, 0.1215, 0.5814], ["O", 0.7106, 0.8638, 0.6964], ["Zr", 0.8649, 0.2982, 0.6312], ["Zr", 0.6179, 0.843, 0.5561], ["O", 0.4942, 0.8422, 0.9592], ["Zr", 0.419, 0.974, 0.6519], ["O", 0.0695, 0.6087, 0.7689], ["O", 0.9116, 0.2524, 0.5698], ["O", 0.786, 0.065, 0.7145], ["N", 0.8913, 0.8802, 0.9718], ["Zr", 0.0806, 0.6706, 0.5398], ["N", 0.4945, 0.5521, 0.516], ["N", 0.5174, 0.003, 0.5208], ["O", 0.4251, 0.7859, 0.5696], ["O", 0.7086, 0.7537, 0.5074], ["O", 0.2695, 0.5173, 0.8029], ["O", 0.7017, 0.2078, 0.5072], ["O", 0.2309, 0.9793, 0.6841], ["O", 0.1417, 0.6346, 0.6831], ["Zr", 0.1648, 0.6149, 0.9147], ["O", 0.0543, 0.5121, 0.504], ["O", 0.9805, 0.3444, 0.9579], ["O", 0.3771, 0.3763, 0.4715], ["N", 0.0752, 0.4649, 0.8837], ["O", 0.1396, 0.28, 0.8319], ["O", 0.2326, 0.9417, 0.9523], ["O", 0.3925, 0.4938, 0.6121], ["Zr", 0.9794, 0.9874, 0.5554], ["O", 0.6935, 0.2532, 0.7639], ["Zr", 0.1034, 0.0817, 0.6487], ["Zr", 0.5126, 0.6883, 0.9081], ["Zr", 0.8015, 0.9054, 0.7571], ["O", 0.5321, 0.3318, 0.6848], ["O", 0.4885, 0.2552, 0.5837], ["Zr", 0.2981, 0.9646, 0.7508], ["Zr", 0.774, 0.9515, 0.6381], ["O", 0.4378, 0.824, 0.6908], ["O", 0.773, 0.9786, 0.5643], ["O", 0.7426, 0.0406, 0.9467], ["O", 0.8894, 0.7768, 0.8209], ["O", 0.4665, 0.3631, 0.7659], ["N", 0.4663, 0.0978, 0.6979], ["O", 0.4493, 0.9771, 0.7875], ["Zr", 0.2997, 0.2202, 0.5811], ["Zr", 0.9318, 0.7827, 0.8902], ["N", 0.1831, 0.9627, 0.812], ["Zr", 0.2333, 0.907, 0.8866], ["Zr", 0.0409, 0.2685, 0.5254], ["N", 0.6016, 0.6323, 0.9731], ["N", 0.1203, 0.8666, 0.5461], ["O", 0.3641, 0.8823, 0.4712]]}, "definitions": "The barrier for holes is the channel's valence edge less the insulator's, and that for electrons is the insulator's conduction edge less the channel's. By our own rule, the glass's valence edge passes over one filled level for every 20 anions, which in oxides usually puts it 0.2 to 0.7 eV under the highest, and with nitrogen can put it further. Its conduction edge passes over up to as many empty levels that are spread over fewer than ten atoms.", "run_times": ["r²SCAN and HSE06 on the channel's crystal in our DFT code (8 atoms): 26 s on 16 vCPUs (Intel Xeon).", "melt, quench and vibrations of the glass with PET-MAD, 6 runs (104 atoms): 971 to 1,063 s each on 4 vCPUs (Intel Xeon).", "r²SCAN relaxation of the glass in our DFT code, 6 runs (104 atoms): 170 to 737 s each on 16 vCPUs (AMD EPYC, Intel Xeon).", "levels of the glass in our DFT code, once with HSE06 and twice with dielectric-dependent PBE0, 6 runs (104 atoms): 196 to 288 s each on 16 vCPUs (AMD EPYC).", "melt and quench of the insulator on the channel with PET-MAD, 10 runs (217 atoms): 793 to 1,263 s each on 16 vCPUs (AMD EPYC, Intel Xeon).", "r²SCAN relaxation of the stack in our DFT code, 10 runs (217 atoms): 101 to 197 s each on 16 vCPUs (AMD EPYC, Intel Xeon)."]}